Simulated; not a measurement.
{"formula": "Mg4Co2In5", "space_group": "P2/m", "property": "Bader charges", "method": {"name": "r²SCAN, with Bader's analysis of the density", "program": "our DFT code", "known_error": "In our tests on over 100 crystals, our DFT code's and VASP's mean charges of an element differed by 0.01 e in the median, and by about 0.3 e at most, in perchlorates, where our DFT code's match a calculation with all the electrons."}, "notes": ["Sites are numbered by element in the order of the structure's list, and are given only where an element's atoms differ by 0.05 e or more.", "A Bader charge is not an oxidation state: in a salt it's usually smaller, and in an alloy it also counts how the atoms share the space.", "Our own script averages the atoms' charges, and gives any maximum of the density on a bond between two like atoms of a non-metal or metalloid to those atoms.", "Electrons between the atoms, as in an electride, count as an atom's unless the density has a maximum there.", "The remaining notes are on the crystal's structure and ground state.", "r²SCAN puts the magnetic metals Cr, Fe and Co too low in energy beside many of their compounds, so one that has been made can seem unstable, most of all where that element is among its competing phases.", "r²SCAN can give a metal moments that are too large, or that the real one lacks, and can choose the wrong order."], "values": {"mean_charges_e": {"Mg": 1.54, "Co": -1.33, "In": -0.69}, "charges_of_unlike_sites_e": {"In1": -0.59, "In2": -0.71, "In3": -0.73}, "mean_basin_volumes_Å3": {"Mg": 6.6, "Co": 22.8, "In": 30.1}}, "structure": {"cell": {"a": 7.547, "b": 3.205, "c": 9.232, "beta": 94.18}, "sites": [["Mg", "2m", 0.2816, 0, 0.5658], ["Mg", "2m", 0.3126, 0, 0.1542], ["Co", "2n", 0.4376, 0.5, 0.3833], ["In", "1b", 0, 0.5, 0], ["In", "2n", 0.0567, 0.5, 0.333], ["In", "2n", 0.3498, 0.5, 0.8513]], "relaxed_in": "r²SCAN", "starting_structure": "a calculated one from the Alexandria database"}, "ground_state": {"method": "r²SCAN", "program": "our DFT code", "energy_above_hull_meV_per_atom": 98, "magnetic_order": "antiferromagnetic"}, "run_times": {"this_property": ["Our DFT code, r²SCAN single point with Bader charges (22 atoms, 200 k-points, spin-polarised): 2.4 min on 16 vCPUs (Intel Xeon)."]}}